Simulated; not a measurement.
{"formula": "Bi2MoO6", "space_group": "P2_1/c", "property": "the electronic and static permittivities, Born charges and optical vibrations at Γ", "method": {"name": "the dielectric response, starting from the crystal as relaxed in PBE+D3", "program": "our DFT code", "run_in": "PBE+D3", "as_run": ["Our DFT code calculated the response to a field and the vibrations at Γ by perturbation theory in PBE+D3, for the relaxed crystal."], "by_quantity": ["birefringence: PBE+D3, of the electrons alone, at long wavelengths; in size", "refractive index: PBE+D3, of the electrons alone, at long wavelengths"], "in_general": "Perturbation theory gives the electronic permittivity and, except in most magnets, the Born charges. Where it can't take the ground state's functional, another stands in. Harmonic vibrations give the ions' part. Against measurements, r²SCAN's electronic permittivity was typically 5% off (HSE06's 2%), at worst 31% high or 66% low, and the top frequency 3%. Across 120 crystals, r²SCAN's static permittivity was typically 4% off below 20, and 21% above. Our DFT code gives the electrons' response and force constants. A repeat uses VASP. Our own scripts take slopes where runs give only forces or Berry phases, impose symmetry and sum rules, find the modes, and apply Gonze and Lee's formulas."}, "notes": ["Our DFT code calculated the response to a field and the vibrations at Γ by perturbation theory in PBE+D3, for the relaxed crystal."], "caution": "Some of these results are doubtful; see the notes after them.", "structure": {"cell": {"a": 17.286, "b": 22.579, "c": 5.576, "beta": 90.32}, "sites": [["Bi", "4e", 0.0728, 0.1926, 0.0161], ["Bi", "4e", 0.089, 0.6912, 0.0547], ["Bi", "4e", 0.0905, 0.5686, 0.4952], ["Bi", "4e", 0.242, 0.569, 0.996], ["Bi", "4e", 0.2427, 0.195, 0.4928], ["Bi", "4e", 0.2434, 0.6886, 0.5472], ["Bi", "4e", 0.4072, 0.694, 0.9914], ["Bi", "4e", 0.4126, 0.0645, 0.5003], ["Mo", "4e", 0.0843, 0.067, 0.497], ["Mo", "4e", 0.2649, 0.0622, 0.0004], ["Mo", "4e", 0.4149, 0.1825, 0.0098], ["Mo", "4e", 0.4209, 0.5567, 0.5117], ["O", "4e", 0.0141, 0.0953, 0.6984], ["O", "4e", 0.011, 0.2529, 0.259], ["O", "4e", 0.0354, 0.0367, 0.2494], ["O", "4e", 0.0396, 0.6515, 0.3926], ["O", "4e", 0.1376, 0.0086, 0.6318], ["O", "4e", 0.1395, 0.1312, 0.3982], ["O", "4e", 0.1619, 0.616, 0.7579], ["O", "4e", 0.1685, 0.7489, 0.2596], ["O", "4e", 0.1774, 0.6168, 0.2607], ["O", "4e", 0.179, 0.2483, 0.7476], ["O", "4e", 0.2039, 0.0091, 0.1296], ["O", "4e", 0.2058, 0.1162, 0.8703], ["O", "4e", 0.3036, 0.6482, 0.8917], ["O", "4e", 0.3143, 0.1005, 0.2489], ["O", "4e", 0.318, 0.0261, 0.7583], ["O", "4e", 0.3395, 0.2279, 0.1276], ["O", "4e", 0.3483, 0.7408, 0.2705], ["O", "4e", 0.3555, 0.6047, 0.3695], ["O", "4e", 0.3669, 0.5104, 0.7152], ["O", "4e", 0.3701, 0.1396, 0.7727], ["O", "4e", 0.4608, 0.143, 0.2518], ["O", "4e", 0.474, 0.5206, 0.2717], ["O", "4e", 0.4801, 0.6009, 0.7011], ["O", "4e", 0.4863, 0.2271, 0.8796]], "relaxed_in": "PBE+D3", "starting_structure": "a measured one from the Crystallography Open Database"}, "values": {"electronic_permittivity": 5.64, "static_permittivity": null, "refractive_index": 2.376, "birefringence": 0.041, "lowest_optical_vibration_at_Γ_in_cm⁻¹": 23, "highest_vibration_at_Γ_without_the_longitudinal_shift_in_cm⁻¹": 896, "highest_vibration_at_Γ_with_the_longitudinal_shift_in_cm⁻¹": 898}, "notes_on_the_results": {"notes": ["Electronic permittivity ε∞, with the ions held: 5.58 along b, and from 5.58 to 5.77 in the plane of a and c, with a mean of 5.64. Well below the gap and above the vibrations, the mean gives a refractive index of 2.376, and the birefringence is 0.041.", "Born charges in e, as means over directions, with their range over an element's sites: Bi +4.28 to +5.70, Mo +4.80 to +5.24, O −2.78 to −1.90.", "The static permittivity is too unsure to count as a result. A polar vibration, at 43 cm⁻¹, is too near zero to tell whether the crystal would distort, since for such a vibration a real frequency under 60 cm⁻¹ can't be told from an imaginary one. As calculated, the static permittivity would be 26.8 along b, and from 29.5 to 38.9 in the plane of a and c, with a mean of 31.8. The lowest vibration that adds 0.1 or more is at 33 cm⁻¹ (kinetic energy 63% Bi, 19% Mo and 17% O). The polar vibrations' mean frequency, weighted by what each adds and taken over inverse squares, is only roughly 69 cm⁻¹.", "Optical vibrations at Γ, without the longitudinal shift, run from 23 to 896 cm⁻¹, and number 429. The lowest one's kinetic energy is 75% Bi, 13% O and 12% Mo, and the highest one's 91% O. With the field that a long polar wave brings, the highest frequency in any direction is 898 cm⁻¹."], "on_the_method": {"caveats": ["The static permittivity is too unsure to count as a result. A polar vibration, at 43 cm⁻¹, is too near zero to tell whether the crystal would distort, since for such a vibration a real frequency under 60 cm⁻¹ can't be told from an imaginary one.", "D3's coefficients change steeply with this crystal's size, which may have given it a false cell, energy, modulus or magnetic order."]}}, "run_times": {"this_calculation": ["Our DFT code, PBE+D3 DFPT Γ-point phonons, permittivity and Born charges with their ground state (144 atoms, 8 k-points): 13 h on 32 vCPUs (AMD EPYC)."]}}